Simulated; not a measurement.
{"formula": "BaInGa", "space_group": "P-6m2", "property": "optical response and colour of a metal", "method": {"name": "r²SCAN", "program": "dft", "known_error": "In our tests on 21 metals, its reflectance near 633 nm missed the measured one by 4 percentage points in the median, but by 19 to 28 in copper, TiN and AuAl₂, and in an earlier test by 38 in VN."}, "notes": ["The spectrum is that of independent particles, without local fields or spin–orbit coupling. The free electrons' damping isn't calculated, but taken as 0.1 eV. The transitions between bands are smeared by 0.1 eV, and their lifetimes, which would smooth peaks and dips, are left out.", "A reflectance is a flat surface's at normal incidence, and the colour is that of its mirror reflection in daylight. They and ε are means over polarisations. The film is free-standing and has that mean ε, and the sunlight is AM1.5G. The sphere is far smaller than the wavelength, and a value for a range is a mean over photon energy. The dip is the lowest clear local minimum from 390 to 750 nm, and its place is only rough.", "The lowest plasmon is taken as the first energy at which ε₁ rises through zero with an ε₂ under 2, or under 5 if that zero is sharp. The strongest peak of energy loss can lie far higher. Over 8 eV ε₁ often grazes zero, so the plasmon can be many eV wide, and another zero could have counted. Its energy hasn't been tested against measurement."], "caution": "The crystal's structure or ground state is in some doubt; see the notes after the results.", "values": {"unscreened_plasma_energy_of_free_electrons_eV": 2.99, "least_unscreened_plasma_energy_over_polarisations_eV": 1.77, "polarisation_of_plasmon_and_onset": "across c", "lowest_plasmon_eV": 9.97, "interband_onset_eV": null, "reflectance_percent": {"450 nm": 47, "550 nm": 33, "633 nm": 30, "650 nm": 35}, "permittivity_at_633_nm": {"ε1": 2.0, "ε2": 6.1}, "dip_in_reflectance": {"wavelength_nm": 610, "reflectance_percent": 28}, "interband_ε2": {"0.5 eV": 21, "0.75 eV": 19, "1 eV": 16, "1.25 eV": 29, "1.5 eV": 18, "2 eV": 6.0, "3 eV": 12, "5 eV": 7.2}, "colour_CIELAB": {"L*": 64, "a*": 0, "b*": -16, "C*": 16}, "sunlight_absorbed_by_an_opaque_piece_percent": 53, "daylight_through_a_10_nm_film_percent": 44, "width_of_hyperbolic_range_eV": 0.0, "absorption_of_a_small_sphere_in_water_um2_per_um3": {"400 to 700 nm": 15, "700 to 1350 nm": 5.8}, "mean_interband_ε2_from_800_to_2500_nm": 21}, "structure": {"cell": {"a": 4.661, "c": 5.209}, "sites": [["Ba", "1a", 0, 0, 0], ["In", "1d", "1/3", "2/3", 0.5], ["Ga", "1f", "2/3", "1/3", 0.5]], "relaxed_in": "r²SCAN", "starting_structure": "a calculated one from the Alexandria database"}, "ground_state": {"method": "r²SCAN", "program": "dft", "energy_above_hull_meV_per_atom": 47, "magnetic_order": "none"}, "notes_on_the_results": {"notes": ["The free electrons' plasma energy is 2.99 eV (3.4 across c and 1.8 along c). The plasmon is given for light polarised across c, where the crystal conducts best. That polarisation's ε₁ first rises through zero at 0.80 eV, but with an ε₂ of 27 that is too damped to count as a plasmon. The lowest zero that is sharp, or has little loss, is the plasmon at 9.97 eV.", "Up to 8 eV, the mean ε₂ of the transitions between bands has local peaks of 29 at 1.2 eV and 15 at 2.6 eV. For light polarised across c, the ε₂ of the transitions between bands is already over 1 at 0.3 eV, the lowest energy that is looked at, so no onset is given. A clear window, in which it stays under 1 just above the plasmon, is looked for only where the plasmon lies under 5 eV.", "At 633 nm, depending on the polarisation, it reflects 31% across c and 28% along c, a contrast of 4 points by the unrounded values.", "Between 0.5 and 5 eV, a small sphere of it in water absorbs with its most prominent peak at 1.87 eV, where its cross-section for each volume is 25 μm² per μm³ and ε is −2.6 + 6.3i for the polarisation that absorbs most. By 5 eV that cross-section has risen further, to 85. The sphere's plasmon needs ε₁ near −3.5 and a small ε₂.", "From 2.66 eV to 4.93 eV, ε₁ is negative for one polarisation and positive for another, and that is the widest of several such stretches. But to count as hyperbolic it has to be larger in size than ε₂ in both, and no such range is 0.05 eV wide. Within that stretch it comes nearest at 3.60 eV, where ε is −5.3 + 7.7i across c and 7.5 + 9.5i along c.", "The remaining notes are on the crystal's structure and ground state.", "Another structure of this formula, one from the Materials Project in space group C2/m, lies 13 meV per atom below the crystal."]}, "run_times": {"this_property": ["r²SCAN single point with independent-particle optics (3 atoms, 900 k-points, 51 bands, k·p interpolation between the k-points): 37 s on 4 vCPUs (Intel Xeon)."]}}